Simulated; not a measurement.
{"formula": "AlCrO2Cl2", "space_group": "Pmm2", "property": "electric field gradients and quadrupole couplings", "method": {"name": "r²SCAN+U+rVV10 (U = 1 eV on Cr)", "program": "dft", "known_error": "In our tests on 74 crystals, none a known magnet or with a U, 83 quadrupole couplings lay typically 10% from the measured ones, but small ones can be far off, and in four salts with nearly degenerate d orbitals Fe's Mössbauer splittings were mostly 1.6 to 3 times too large."}, "notes": ["The gradients are for atoms at rest. Vzz is the tensor's principal value of largest size. A coupling is the size of eQVzz/h, for the isotope's tabulated quadrupole moment Q (Stone, IAEA, INDC(NDS)-0833, 2021). A site's number counts its element's sites in the structure's order.", "The remaining notes are on the crystal's structure and ground state.", "In our tests on oxides, the gap in r²SCAN with a U missed measured ones by 0.5 eV on average, and was about as often too wide as too narrow.", "r²SCAN+U+rVV10 can choose the wrong magnetic order, or give one to a crystal that really has none."], "caution": "Some of these results are doubtful; see the notes after them.", "values": {"sites": {"Al": {"Vzz_1e21_V_per_m2": 1.01, "asymmetry": 0.6, "isotope": "27Al", "quadrupole_coupling_size_MHz": 3.58, "highest_NQR_line_MHz": 1.01}, "Cr": {"Vzz_1e21_V_per_m2": -3.89, "asymmetry": 0.2, "isotope": "53Cr", "quadrupole_coupling_size_MHz": 14.1, "highest_NQR_line_MHz": 7.1}, "O1": {"Vzz_1e21_V_per_m2": -1.67, "asymmetry": 0.03, "isotope": "17O", "quadrupole_coupling_size_MHz": 1.03, "highest_NQR_line_MHz": 0.31}, "O2": {"Vzz_1e21_V_per_m2": -2.36, "asymmetry": 0.98, "isotope": "17O", "quadrupole_coupling_size_MHz": 1.46, "highest_NQR_line_MHz": 0.387}, "Cl1": {"Vzz_1e21_V_per_m2": -10.5, "asymmetry": 0.09, "Vzz_axis": "along b", "isotope": "35Cl", "quadrupole_coupling_size_MHz": 20.8, "highest_NQR_line_MHz": 10.4}, "Cl2": {"Vzz_1e21_V_per_m2": -9.08, "asymmetry": 0.22, "Vzz_axis": "along b", "isotope": "35Cl", "quadrupole_coupling_size_MHz": 17.9, "highest_NQR_line_MHz": 9.04}}}, "structure": {"cell": {"a": 3.147, "b": 3.757, "c": 7.758}, "sites": [["Al", "1a", 0, 0, 0], ["Cr", "1d", 0.5, 0.5, 0.2139], ["O", "1b", 0, 0.5, 0.0485], ["O", "1c", 0.5, 0, 0.1502], ["Cl", "1b", 0, 0.5, 0.433], ["Cl", "1c", 0.5, 0, 0.7836]], "relaxed_in": "r²SCAN+U+rVV10 (U = 1 eV on Cr)", "starting_structure": "a calculated one from the Open Quantum Materials Database"}, "ground_state": {"method": "r²SCAN+U+rVV10", "program": "dft", "energy_above_hull_meV_per_atom": 90, "magnetic_order": "antiferromagnetic"}, "notes_on_the_results": {"notes": ["By Löwdin's projections, Cl1's p orbital along the axis of Vzz holds 1.92 electrons, and the two across it 1.74 each on average; Cl2's p orbital along the axis of Vzz holds 1.91 electrons, and the two across it 1.74 each on average. These counts move charge from anions to cations, so they compare only between sites with like neighbours, and to about 0.03 electron. In our tests an imbalance of under 0.2 electron followed the gradient poorly.", "The gradients are those of the magnetic state, whose order, uneven filling of the orbitals or slight distortion can give a site a gradient or an asymmetry that the structure's symmetry forbids. Where it makes a site's atoms differ, the largest is given. Vzz runs from −1.67 to −1.60 at O1. An NQR line leaves out the hyperfine field of that order, which would split it.", "Where the asymmetry is near 1, Vzz's sign and axis say little."]}, "run_times": {"this_property": ["r²SCAN+U+rVV10 single point with electric field gradients (24 atoms, 112 k-points, spin-polarised): 18 s on 16 vCPUs (AMD EPYC).", "r²SCAN+U+rVV10 single point (24 atoms, 112 k-points, spin-polarised): 26 s on 16 vCPUs (AMD EPYC).", "Together these used 12 vCPU-minutes."]}}